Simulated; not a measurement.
{"material": "amorphous SiO₂/largely crystalline HfO₂ with an oxide layer of 75% Pb and 25% Sc", "family": "dipole layers between amorphous silica and largely crystalline hafnia", "design": {"dopant": "Sc", "codopant": "Pb", "share": 75}, "added_cations_1e14_per_cm2": {"Pb": 5.44, "Sc": 1.81}, "method": "Learned potentials made this structure. NEP89 quenched the two films, and PET-MAD relaxed them, and then, with every mass set to 25 u, melted the middle of the stack at 5000 K, held it at 3200 K for 4.5 ps, cooled it to 1400 K in 9 ps and then to 100 K, and relaxed it. r²SCAN at 500 eV (PAW, Γ point, dipole correction) then relaxed it for up to 12 steps, towards 0.12 eV/Å. Atoms tagged 0 stayed where the potentials put them, and those tagged 2 moved as one body. The undoped stacks' and crystalline oxides' values were calculated beforehand in the DFT code, with the same PAW files. A threshold shift is the vacuum step of a blank, which is the same stack with a layer of HfO₂, less this stack's.", "check_against_measurements": "This method missed its check: for six elements, differences between mean shifts were 0.32 V off, where 0.25 was allowed and predicting no change gives 0.44. That supports a large change's direction, and not its size. The other quantities are unchecked. No measured shift was compared for Pb. Measured with Sc alone, in other stacks: −0.05 V for a whole film of its oxide, with fixed charge taken out (Adachi et al., ECS Transactions 11(4), 157, 2007).", "limits": "There is no silicon channel, gate metal or fixed charge, and the layer was put at the interface by hand. The potentials have no explicit long-range electrostatics. PET-MAD's energies favour large dipoles more than r²SCAN's do, so it probably exaggerates differences between layers. The slab's free faces can set its gap. The melt's height is fixed by an assumed volume for each oxide, which the added thickness mostly repeats.", "note": "This is one small glass. Its step scatters from glass to glass by 0.6 to 1.2 V, depending on the layer, so only the mean of many is a prediction. A state's shares are as the DFT code divides it among the atoms, and another division would give other shares.", "zero_of_the_shifts": "The blank only adds HfO₂ to HfO₂, which should shift nothing, yet its vacuum step lies 0.26 ± 0.05 V from that of the stack with no layer, for an unknown cause. So the zero of these shifts is unsure by about that much, and those from the blank were mostly more negative than the measured ones.", "threshold_shift_of_all_cells_V": {"mean": -0.781, "standard_error": 0.069, "cells": 127, "mean_from_the_stack_with_no_layer": -0.507}, "r2SCAN": {"vacuum_step_hafnia_less_silica_eV": -0.597, "slab_gap_eV": 3.669, "highest_filled_state_shares": {"O": 0.87, "Si": 0.0, "Hf": 0.03, "Sc": 0.01, "Pb": 0.1}, "lowest_empty_state_shares": {"O": 0.42, "Si": 0.02, "Hf": 0.02, "Sc": 0.0, "Pb": 0.53}, "threshold_shift_V": -0.923, "largest_force_left_eV_per_angstrom": 0.076, "dopants": {"Pb": {"effective_coordination_number": 3.52, "oxygen_bond_angstrom": 2.327, "share_of_its_oxygens_on_Si": 0.47, "share_of_its_oxygens_on_Hf": 0.53}, "Sc": {"effective_coordination_number": 4.71, "oxygen_bond_angstrom": 2.065, "share_of_its_oxygens_on_Si": 0.2, "share_of_its_oxygens_on_Hf": 0.8}}, "Si_O_Si_bridges": 44, "oxygens_on_one_Si": 8, "O_O_bonds": 0}, "structure_from_the_learned_potentials": {"cell_angstrom": [10.5, 10.5, 30.0], "elements": "O Si O Si O O O Si O O Si Si O O Si Si O Si O Si O O O O O O Si O O Si Si O Si O O O O O O O O O Si O Si Si Si Si O O O O O O O O Si Si O O O O Si Si O O Si O O O O Si O O Hf O Hf O O O O O O O Hf Hf O Hf O O O O O O O O O O O Hf O Hf O O O Hf Hf O Hf O Hf O O O O Hf O O O O O Hf Hf Hf O Hf O Hf O O O O O Hf Hf O Hf Hf Hf O Hf O Hf O O O Sc O O Pb Pb O O O Pb Sc Pb O O Pb Pb", "tags": "10011010111001110001011000111001110010000001100101111000100010110011111012112111111111122212211122222221211122212221212122211111222121122221112211111111111111111", "positions_angstrom": [[5.632, 1.623, 12.591], [8.084, 5.656, 6.822], [2.458, 1.23, 8.019], [1.123, 1.482, 12.006], [4.076, 6.226, 10.186], [4.621, 7.228, 5.727], [2.546, 3.257, 9.996], [8.967, 0.831, 7.407], [3.732, 7.261, 12.649], [8.176, 6.527, 10.804], [3.157, 3.553, 11.445], [7.81, 8.662, 7.024], [7.625, 8.585, 8.657], [8.024, 8.378, 12.525], [3.075, 6.433, 11.448], [6.663, 9.27, 9.764], [8.011, 5.58, 8.451], [2.859, 3.557, 5.989], [8.404, 7.239, 6.495], [7.126, 7.289, 11.721], [5.014, 1.647, 7.465], [1.335, 0.305, 13.082], [9.129, 4.094, 13.441], [6.356, 9.006, 6.392], [0.539, 3.223, 8.187], [4.599, 8.04, 8.191], [6.035, 2.682, 11.41], [9.53, 4.439, 10.602], [5.412, 8.568, 13.987], [5.016, 5.669, 6.141], [3.93, 6.607, 8.617], [7.419, 10.294, 10.804], [1.222, 7.397, 9.419], [2.64, 4.979, 12.055], [9.648, 1.973, 6.458], [4.716, 5.544, 7.719], [4.421, 3.157, 14.555], [10.43, 6.488, 9.175], [6.643, 5.344, 6.057], [5.637, 10.237, 8.98], [2.336, 6.854, 8.375], [2.965, 3.714, 7.601], [6.07, 1.26, 8.612], [7.55, 3.141, 11.624], [5.053, 7.037, 13.663], [10.417, 3.417, 6.668], [4.815, 8.59, 6.661], [8.481, 9.848, 11.966], [9.85, 0.458, 8.701], [1.277, 0.838, 10.493], [6.898, 2.1, 14.87], [8.583, 0.213, 13.309], [1.759, 7.205, 10.946], [3.967, 4.629, 5.394], [7.546, 1.38, 7.965], [0.984, 8.976, 9.266], [5.427, 1.97, 14.235], [3.644, 0.997, 6.876], [3.87, 9.921, 6.446], [9.304, 4.615, 6.438], [4.766, 3.71, 11.508], [1.226, 3.705, 5.686], [9.06, 5.731, 9.72], [9.124, 3.547, 11.932], [8.76, 9.914, 6.619], [3.258, 1.998, 5.63], [0.226, 10.266, 9.86], [2.446, 2.416, 12.347], [5.891, 2.151, 9.91], [6.255, 6.389, 12.728], [9.867, 9.725, 11.134], [2.073, 2.758, 8.553], [1.437, 5.375, 20.398], [3.245, 9.227, 22.784], [8.379, 3.732, 18.816], [8.524, 7.514, 20.898], [1.492, 8.113, 23.069], [1.528, 7.928, 20.913], [3.382, 10.468, 18.819], [3.497, 2.577, 19.008], [10.196, 10.343, 18.876], [9.501, 5.396, 19.104], [5.014, 2.672, 20.997], [3.28, 7.964, 18.934], [3.228, 1.251, 20.518], [3.171, 6.495, 20.37], [1.408, 10.401, 17.072], [10.243, 0.2, 24.172], [8.492, 4.297, 24.598], [4.991, 4.297, 24.606], [10.119, 2.501, 18.982], [8.494, 1.492, 24.547], [1.495, 9.551, 24.596], [4.626, 6.097, 14.86], [4.976, 0.118, 20.84], [3.404, 5.074, 18.815], [10.242, 9.227, 22.783], [8.492, 9.549, 24.598], [4.992, 6.74, 24.548], [3.244, 5.447, 24.174], [10.24, 1.45, 22.587], [3.245, 0.196, 24.175], [1.49, 6.741, 24.541], [8.342, 0.1, 20.455], [1.489, 1.493, 24.544], [10.126, 1.178, 20.516], [10.391, 6.699, 20.399], [8.533, 0.577, 17.099], [6.743, 0.198, 24.174], [3.245, 3.977, 22.783], [8.491, 2.862, 23.072], [8.434, 2.667, 20.88], [6.739, 3.978, 22.785], [3.244, 1.45, 22.592], [4.993, 9.548, 24.601], [10.466, 1.359, 17.25], [6.737, 6.701, 22.592], [4.971, 7.908, 20.96], [6.74, 9.229, 22.782], [1.552, 2.603, 20.883], [10.242, 6.7, 22.588], [8.491, 8.113, 23.072], [6.741, 5.446, 24.176], [1.583, 9.307, 18.961], [4.941, 5.45, 20.818], [8.218, 9.638, 18.45], [6.374, 0.04, 18.692], [4.949, 9.209, 19.384], [1.496, 4.299, 24.598], [3.244, 6.7, 22.59], [4.996, 1.491, 24.55], [8.744, 3.665, 16.878], [8.494, 6.738, 24.542], [5.048, 4.006, 19.453], [6.674, 6.71, 20.436], [10.244, 3.975, 22.783], [4.993, 8.11, 23.073], [1.494, 2.862, 23.071], [10.244, 5.447, 24.171], [8.479, 8.318, 16.97], [6.685, 1.292, 20.421], [6.831, 5.147, 19.153], [4.992, 2.86, 23.075], [6.741, 1.452, 22.59], [10.223, 2.31, 11.927], [10.214, 1.623, 15.252], [1.756, 3.732, 19.111], [0.292, 7.721, 18.657], [4.803, 0.535, 14.706], [10.472, 10.014, 14.548], [9.759, 6.606, 16.976], [1.48, 2.805, 17.273], [6.615, 8.068, 18.984], [6.082, 8.122, 10.748], [3.282, 1.38, 16.907], [8.698, 2.929, 15.031], [7.061, 9.997, 15.22], [6.588, 2.665, 18.902], [1.494, 0.105, 20.546], [2.999, 4.697, 14.922], [4.059, 10.006, 12.835]]}, "structure_after_r2SCAN": {"cell_angstrom": [10.5, 10.5, 30.0], "elements": "O Si O Si O O O Si O O Si Si O O Si Si O Si O Si O O O O O O Si O O Si Si O Si O O O O O O O O O Si O Si Si Si Si O O O O O O O O Si Si O O O O Si Si O O Si O O O O Si O O Hf O Hf O O O O O O O Hf Hf O Hf O O O O O O O O O O O Hf O Hf O O O Hf Hf O Hf O Hf O O O O Hf O O O O O Hf Hf Hf O Hf O Hf O O O O O Hf Hf O Hf Hf Hf O Hf O Hf O O O Sc O O Pb Pb O O O Pb Sc Pb O O Pb Pb", "tags": "10011010111001110001011000111001110010000001100101111000100010110011111012112111111111122212211122222221211122212221212122211111222121122221112211111111111111111", "positions_angstrom": [[5.649, 1.678, 12.588], [8.084, 5.656, 6.822], [2.458, 1.23, 8.019], [1.125, 1.515, 11.999], [4.084, 6.248, 10.188], [4.621, 7.228, 5.727], [2.54, 3.287, 9.986], [8.967, 0.831, 7.407], [3.729, 7.305, 12.649], [8.166, 6.497, 10.825], [3.174, 3.576, 11.431], [7.81, 8.662, 7.024], [7.625, 8.585, 8.657], [8.053, 8.386, 12.516], [3.089, 6.461, 11.452], [6.673, 9.28, 9.774], [8.011, 5.58, 8.451], [2.859, 3.557, 5.989], [8.404, 7.239, 6.495], [7.136, 7.303, 11.735], [5.014, 1.647, 7.465], [1.315, 0.358, 13.093], [9.148, 4.216, 13.368], [6.356, 9.006, 6.392], [0.539, 3.223, 8.187], [4.599, 8.04, 8.191], [6.054, 2.715, 11.392], [9.55, 4.431, 10.546], [5.398, 8.689, 13.98], [5.016, 5.669, 6.141], [3.93, 6.607, 8.617], [7.426, 10.301, 10.814], [1.221, 7.397, 9.422], [2.67, 5.001, 12.06], [9.648, 1.973, 6.458], [4.716, 5.544, 7.719], [4.469, 3.371, 14.405], [10.43, 6.488, 9.175], [6.643, 5.344, 6.057], [5.637, 10.237, 8.98], [2.336, 6.854, 8.375], [2.965, 3.714, 7.601], [6.07, 1.26, 8.612], [7.567, 3.178, 11.602], [5.046, 7.15, 13.685], [10.417, 3.417, 6.668], [4.815, 8.59, 6.661], [8.492, 9.864, 11.986], [9.85, 0.458, 8.701], [1.274, 0.857, 10.488], [6.888, 2.241, 14.848], [8.583, 0.246, 13.315], [1.756, 7.2, 10.947], [3.967, 4.629, 5.394], [7.546, 1.38, 7.965], [0.984, 8.976, 9.266], [5.414, 2.111, 14.209], [3.644, 0.997, 6.876], [3.87, 9.921, 6.446], [9.304, 4.615, 6.438], [4.781, 3.739, 11.443], [1.226, 3.705, 5.686], [9.057, 5.74, 9.719], [9.14, 3.588, 11.899], [8.76, 9.914, 6.619], [3.258, 1.998, 5.63], [0.228, 10.271, 9.866], [2.465, 2.432, 12.324], [5.914, 2.146, 9.908], [6.25, 6.461, 12.78], [9.872, 9.742, 11.139], [2.073, 2.758, 8.553], [1.427, 5.765, 20.405], [3.217, 9.647, 22.756], [8.372, 4.07, 18.828], [8.508, 7.912, 20.826], [1.465, 8.532, 23.042], [1.482, 8.339, 20.871], [3.341, 10.861, 18.804], [3.469, 2.976, 18.971], [10.163, 10.68, 18.896], [9.54, 5.723, 19.056], [4.989, 3.08, 20.961], [3.256, 8.353, 18.918], [3.201, 1.664, 20.498], [3.154, 6.886, 20.346], [1.363, 10.771, 17.058], [10.216, 0.619, 24.145], [8.464, 4.717, 24.571], [4.963, 4.716, 24.578], [10.105, 2.842, 18.989], [8.467, 1.911, 24.52], [1.467, 9.971, 24.568], [4.601, 6.249, 14.909], [4.945, 0.517, 20.818], [3.373, 5.472, 18.794], [10.214, 9.647, 22.755], [8.464, 9.969, 24.571], [4.965, 7.16, 24.521], [3.216, 5.867, 24.147], [10.212, 1.87, 22.56], [3.217, 0.616, 24.147], [1.462, 7.161, 24.514], [8.304, 0.49, 20.466], [1.461, 1.912, 24.517], [10.108, 1.532, 20.516], [10.377, 7.07, 20.368], [8.511, 0.827, 17.078], [6.715, 0.617, 24.147], [3.218, 4.397, 22.756], [8.463, 3.281, 23.045], [8.398, 3.075, 20.839], [6.711, 4.398, 22.757], [3.217, 1.87, 22.565], [4.966, 9.968, 24.574], [10.405, 1.723, 17.241], [6.71, 7.121, 22.565], [4.941, 8.309, 20.934], [6.713, 9.648, 22.755], [1.533, 3.008, 20.855], [10.215, 7.119, 22.56], [8.464, 8.532, 23.044], [6.714, 5.866, 24.149], [1.556, 9.679, 18.976], [4.918, 5.846, 20.784], [8.189, 9.952, 18.5], [6.368, 0.412, 18.684], [4.919, 9.608, 19.367], [1.468, 4.719, 24.57], [3.216, 7.12, 22.563], [4.968, 1.911, 24.523], [8.782, 3.828, 16.883], [8.466, 7.158, 24.515], [5.032, 4.407, 19.416], [6.645, 7.1, 20.421], [10.216, 4.395, 22.756], [4.965, 8.53, 23.046], [1.467, 3.281, 23.043], [10.216, 5.867, 24.144], [8.453, 8.615, 17.016], [6.648, 1.684, 20.399], [6.86, 5.517, 19.185], [4.964, 3.28, 23.047], [6.714, 1.872, 22.563], [10.23, 2.348, 11.921], [10.166, 1.867, 15.219], [1.718, 4.132, 19.091], [0.299, 8.066, 18.616], [4.735, 0.724, 14.736], [10.473, 10.21, 14.653], [9.762, 6.93, 16.973], [1.431, 3.167, 17.238], [6.57, 8.439, 18.962], [6.099, 8.122, 10.744], [3.228, 1.736, 16.9], [8.659, 3.16, 15.016], [7.084, 10.215, 15.293], [6.561, 3.046, 18.864], [1.476, 0.504, 20.54], [2.978, 4.837, 14.865], [4.052, 10.131, 12.883]]}, "run_times": ["melt and quench of 2 cells with the learned potential PET-MAD, 64 runs (161 atoms): 2,574 to 8,389 s each on 4 vCPUs (AMD EPYC, Intel Xeon).", "r²SCAN relaxation, 128 runs (161 atoms): 114 to 1,259 s each on 16 vCPUs (AMD EPYC, Intel Xeon).", "HSE06 single point, 4 runs (161 atoms): 429 to 962 s each on 16 vCPUs (AMD EPYC, Intel Xeon)."]}